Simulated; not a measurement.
{"formula": "Zr2PtGa3", "space_group": "Fmmm", "property": "electric field gradients and quadrupole couplings", "method": {"name": "r²SCAN", "program": "dft", "known_error": "These runs use the DFT code's usual PAW data, as the ground state did."}, "notes": ["The gradients are for atoms at rest. Vzz is the tensor's principal value of largest size. A coupling is the size of eQVzz/h, for the isotope's tabulated quadrupole moment Q (Stone, IAEA, INDC(NDS)-0833, 2021). A site's number counts its element's sites in the structure's order.", "Spin–orbit coupling is left out, which can move the gradients at and beside Pt. In our tests it moved some heavy elements' by next to nothing, and Bi's in Bi₂Se₃ by over half.", "We haven't compared a gradient at Pt with measurement, so the known error doesn't cover it.", "The gradients are those of the magnetic state, whose order, uneven filling of the orbitals or slight distortion can give a site a gradient or an asymmetry that the structure's symmetry forbids. Where it makes a site's atoms differ, the largest is given. An NQR line leaves out the hyperfine field of that order, which would split it."], "caution": "Some of these results are doubtful; see the notes after them.", "structure": {"cell": {"a": 6.468, "b": 8.582, "c": 15.118}, "sites": [["Zr", "8f", 0.25, 0.25, 0.25], ["Zr", "8g", 0.2474, 0, 0], ["Pt", "8i", 0, 0, 0.17], ["Ga", "8i", 0, 0, 0.3346], ["Ga", "16m", 0, 0.2472, 0.083]], "relaxed_in": "r²SCAN", "starting_structure": "a calculated one from the Alexandria database"}, "values": {"sites": {"Zr1": {"Vzz_1e21_V_per_m2": 8.08, "asymmetry": 0.91, "isotope": "91Zr", "quadrupole_coupling_size_MHz": 34.4, "highest_NQR_line_MHz": 9.23}, "Zr2": {"Vzz_1e21_V_per_m2": -7.97, "asymmetry": 0.66, "isotope": "91Zr", "quadrupole_coupling_size_MHz": 33.9, "highest_NQR_line_MHz": 9.48}, "Pt": {"Vzz_1e21_V_per_m2": 15.1, "asymmetry": 0.22, "Vzz_axis": "along a"}, "Ga1": {"Vzz_1e21_V_per_m2": 8.97, "asymmetry": 0.57, "isotope": "69Ga", "quadrupole_coupling_size_MHz": 37.1, "highest_NQR_line_MHz": 19.5}, "Ga2": {"Vzz_1e21_V_per_m2": 6.07, "asymmetry": 0.85, "isotope": "69Ga", "quadrupole_coupling_size_MHz": 25.1, "highest_NQR_line_MHz": 14.0}}}, "ground_state": {"method": "r²SCAN", "program": "dft", "energy_above_hull_meV_per_atom": 87, "magnetic_order": "ferromagnetic", "kind_of_order_is_decided_in_this_method": false}, "notes_on_the_results": {"notes": ["By Löwdin's projections in the DFT code, Pt's d orbitals hold 8.92 electrons, and dxy + dx²−y² − (dxz + dyz)/2 − dz² is −0.07, with z along the axis of Vzz. These counts move charge from anions to cations, so they compare only between sites with like neighbours, and to about 0.03 electron. A positive imbalance makes Vzz more positive, but uneven p orbitals, which aren't counted, often outweigh it.", "The gradient at Pt is what is left of large parts that cancel.", "At Zr1, Zr2, Ga1 and Ga2, a coarser mesh of k-points may change the gradient by up to a quarter, or by 0.04 × 10²¹ V/m² where it is small.", "Where the asymmetry is near 1, Vzz's sign and axis say little.", "The remaining notes are on the crystal's structure and ground state.", "The magnetic order is undecided, since the lowest states are too close to rank with confidence. DFT often gives a metal weak moments that the real one lacks, so this one's may not be real."]}, "run_times": {"this_property": ["r²SCAN single point with electric field gradients (12 atoms, 1,024 k-points, spin-polarised): 2.1 min on 16 vCPUs (Intel Xeon).", "r²SCAN single point with electric field gradients on a coarser k-mesh as a check (12 atoms, 504 k-points, spin-polarised): 1.8 min on 4 vCPUs (Intel Xeon).", "r²SCAN single point (12 atoms, 504 k-points, spin-polarised): 58 s on 16 vCPUs (Intel Xeon).", "Together these used 56 vCPU-minutes."]}}